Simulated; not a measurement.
{"formula": "C11H23N3OS2", "space_group": "P-1", "property": "electric field gradients and quadrupole couplings", "method": {"name": "r²SCAN+rVV10", "program": "dft", "known_error": "In our tests on 74 crystals, 83 quadrupole couplings of various elements lay typically 10% from the measured ones, and within 25% four times in five, though small ones can be far off."}, "notes": ["The gradients are for atoms at rest. Vzz is the tensor's principal value of largest size. A coupling is the size of eQVzz/h, for the isotope's tabulated quadrupole moment Q (Stone, IAEA, INDC(NDS)-0833, 2021). A site's number counts its element's sites in the structure's order.", "Our tests had no ²H, and no ¹⁴N in a molecule. Where water or a CH₃, NH₃ or NH₄ group turns, a measured coupling is an average, and can be far smaller.", "The remaining notes are on the crystal's structure and ground state.", "In a crystal of molecules, the gap in r²SCAN+rVV10 was typically 35 to 45% narrower than by G₀W₀ in our tests."], "caution": "Some of these results are doubtful; see the notes after them.", "structure": {"cell": {"a": 7.664, "b": 9.414, "c": 9.45, "alpha": 85.45, "beta": 77.4, "gamma": 85.66}, "sites": [["C", "2i", 0.0053, 0.1997, 0.1767], ["C", "2i", 0.1267, 0.6685, 0.7946], ["C", "2i", 0.1819, 0.9149, 0.6076], ["C", "2i", 0.2358, 0.9451, 0.8499], ["C", "2i", 0.243, 0.7549, 0.2402], ["C", "2i", 0.2451, 0.4418, 0.4258], ["C", "2i", 0.2942, 0.4926, 0.2665], ["C", "2i", 0.3259, 0.7899, 0.6], ["C", "2i", 0.349, 0.3514, 0.9122], ["C", "2i", 0.3539, 0.8047, 0.8446], ["C", "2i", 0.4543, 0.3539, 0.7561], ["H", "2i", 0.0101, 0.0207, 0.772], ["H", "2i", 0.0558, 0.1873, 0.061], ["H", "2i", 0.0928, 0.6054, 0.7133], ["H", "2i", 0.0754, 0.8946, 0.5533], ["H", "2i", 0.1163, 0.1997, 0.2316], ["H", "2i", 0.1199, 0.6009, 0.8948], ["H", "2i", 0.1217, 0.282, 0.5361], ["H", "2i", 0.1384, 0.5145, 0.4824], ["H", "2i", 0.1676, 0.9663, 0.9607], ["H", "2i", 0.1793, 0.4903, 0.2165], ["H", "2i", 0.2058, 0.356, 0.9139], ["H", "2i", 0.2364, 0.017, 0.5642], ["H", "2i", 0.3094, 0.7172, 0.5203], ["H", "2i", 0.3116, 0.0367, 0.8009], ["H", "2i", 0.3323, 0.7482, 0.9518], ["H", "2i", 0.3624, 0.4457, 0.4745], ["H", "2i", 0.3762, 0.4439, 0.9651], ["H", "2i", 0.4046, 0.4233, 0.2113], ["H", "2i", 0.3842, 0.2541, 0.9732], ["H", "2i", 0.4115, 0.449, 0.6957], ["H", "2i", 0.4345, 0.2591, 0.7036], ["H", "2i", 0.4608, 0.8284, 0.5678], ["H", "2i", 0.495, 0.8278, 0.8111], ["O", "2i", 0.1887, 0.3008, 0.4361], ["N", "2i", 0.0964, 0.9288, 0.7646], ["N", "2i", 0.311, 0.7111, 0.7419], ["N", "2i", 0.3536, 0.6377, 0.2513], ["S", "2i", 0.0216, 0.7336, 0.2347], ["S", "2i", 0.3201, 0.9214, 0.2276]], "relaxed_in": "r²SCAN+rVV10", "starting_structure": "a measured one from the Crystallography Open Database"}, "values": {"sites": {"C1": {"Vzz_1e21_V_per_m2": 3.81, "asymmetry": 0.3}, "C2": {"Vzz_1e21_V_per_m2": 2.11, "asymmetry": 0.74}, "C3": {"Vzz_1e21_V_per_m2": 3.68, "asymmetry": 0.23}, "C4": {"Vzz_1e21_V_per_m2": 3.71, "asymmetry": 0.25}, "C5": {"Vzz_1e21_V_per_m2": 2.6, "asymmetry": 0.45}, "C6": {"Vzz_1e21_V_per_m2": 3.33, "asymmetry": 0.18}, "C7": {"Vzz_1e21_V_per_m2": 3.16, "asymmetry": 0.41}, "C8": {"Vzz_1e21_V_per_m2": 2.1, "asymmetry": 0.83}, "C9": {"Vzz_1e21_V_per_m2": 0.67, "asymmetry": 0.49}, "C10": {"Vzz_1e21_V_per_m2": 2.12, "asymmetry": 0.79}, "C11": {"Vzz_1e21_V_per_m2": 3.31, "asymmetry": 0.37}, "H1": {"Vzz_1e21_V_per_m2": 2.43, "asymmetry": 0.07, "isotope": "2H", "quadrupole_coupling_size_MHz": 0.168, "highest_NQR_line_MHz": 0.129}, "H2": {"Vzz_1e21_V_per_m2": 2.67, "asymmetry": 0.09, "isotope": "2H", "quadrupole_coupling_size_MHz": 0.185, "highest_NQR_line_MHz": 0.143}, "H3": {"Vzz_1e21_V_per_m2": 2.7, "asymmetry": 0.06, "isotope": "2H", "quadrupole_coupling_size_MHz": 0.186, "highest_NQR_line_MHz": 0.143}, "H4": {"Vzz_1e21_V_per_m2": 2.7, "asymmetry": 0.05, "isotope": "2H", "quadrupole_coupling_size_MHz": 0.187, "highest_NQR_line_MHz": 0.142}, "H5": {"Vzz_1e21_V_per_m2": 2.64, "asymmetry": 0.08, "isotope": "2H", "quadrupole_coupling_size_MHz": 0.183, "highest_NQR_line_MHz": 0.141}, "H6": {"Vzz_1e21_V_per_m2": 2.71, "asymmetry": 0.05, "isotope": "2H", "quadrupole_coupling_size_MHz": 0.187, "highest_NQR_line_MHz": 0.143}, "H7": {"Vzz_1e21_V_per_m2": 3.46, "asymmetry": 0.16, "isotope": "2H", "quadrupole_coupling_size_MHz": 0.239, "highest_NQR_line_MHz": 0.189}, "H8": {"Vzz_1e21_V_per_m2": 2.63, "asymmetry": 0.07, "isotope": "2H", "quadrupole_coupling_size_MHz": 0.182, "highest_NQR_line_MHz": 0.14}, "H9": {"Vzz_1e21_V_per_m2": 2.71, "asymmetry": 0.06, "isotope": "2H", "quadrupole_coupling_size_MHz": 0.188, "highest_NQR_line_MHz": 0.143}, "H10": {"Vzz_1e21_V_per_m2": 2.71, "asymmetry": 0.06, "isotope": "2H", "quadrupole_coupling_size_MHz": 0.187, "highest_NQR_line_MHz": 0.143}, "H11": {"Vzz_1e21_V_per_m2": 2.76, "asymmetry": 0.02, "isotope": "2H", "quadrupole_coupling_size_MHz": 0.19, "highest_NQR_line_MHz": 0.144}, "H12": {"Vzz_1e21_V_per_m2": 2.7, "asymmetry": 0.05, "isotope": "2H", "quadrupole_coupling_size_MHz": 0.186, "highest_NQR_line_MHz": 0.142}, "H13": {"Vzz_1e21_V_per_m2": 2.74, "asymmetry": 0.03, "isotope": "2H", "quadrupole_coupling_size_MHz": 0.189, "highest_NQR_line_MHz": 0.143}, "H14": {"Vzz_1e21_V_per_m2": 2.65, "asymmetry": 0.06, "isotope": "2H", "quadrupole_coupling_size_MHz": 0.183, "highest_NQR_line_MHz": 0.14}, "H15": {"Vzz_1e21_V_per_m2": 2.71, "asymmetry": 0.04, "isotope": "2H", "quadrupole_coupling_size_MHz": 0.187, "highest_NQR_line_MHz": 0.142}, "H16": {"Vzz_1e21_V_per_m2": 2.63, "asymmetry": 0.07, "isotope": "2H", "quadrupole_coupling_size_MHz": 0.182, "highest_NQR_line_MHz": 0.139}, "H17": {"Vzz_1e21_V_per_m2": 2.81, "asymmetry": 0.03, "isotope": "2H", "quadrupole_coupling_size_MHz": 0.194, "highest_NQR_line_MHz": 0.147}, "H18": {"Vzz_1e21_V_per_m2": 2.67, "asymmetry": 0.08, "isotope": "2H", "quadrupole_coupling_size_MHz": 0.185, "highest_NQR_line_MHz": 0.142}, "H19": {"Vzz_1e21_V_per_m2": 2.78, "asymmetry": 0.01, "isotope": "2H", "quadrupole_coupling_size_MHz": 0.192, "highest_NQR_line_MHz": 0.145}, "H20": {"Vzz_1e21_V_per_m2": 2.67, "asymmetry": 0.08, "isotope": "2H", "quadrupole_coupling_size_MHz": 0.185, "highest_NQR_line_MHz": 0.142}, "H21": {"Vzz_1e21_V_per_m2": 2.72, "asymmetry": 0.07, "isotope": "2H", "quadrupole_coupling_size_MHz": 0.188, "highest_NQR_line_MHz": 0.144}, "H22": {"Vzz_1e21_V_per_m2": 2.68, "asymmetry": 0.04, "isotope": "2H", "quadrupole_coupling_size_MHz": 0.185, "highest_NQR_line_MHz": 0.141}, "H23": {"Vzz_1e21_V_per_m2": 2.69, "asymmetry": 0.03, "isotope": "2H", "quadrupole_coupling_size_MHz": 0.186, "highest_NQR_line_MHz": 0.141}, "O": {"Vzz_1e21_V_per_m2": -16.7, "asymmetry": 0.92, "isotope": "17O", "quadrupole_coupling_size_MHz": 10.3, "highest_NQR_line_MHz": 2.77}, "N1": {"Vzz_1e21_V_per_m2": -2.15, "asymmetry": 0.08, "Vzz_axis": "towards a neighbouring H", "isotope": "14N", "quadrupole_coupling_size_MHz": 1.06, "highest_NQR_line_MHz": 0.818}, "N2": {"Vzz_1e21_V_per_m2": -10.8, "asymmetry": 0.01, "Vzz_axis": "at 70° to its shortest bond (to C)", "isotope": "14N", "quadrupole_coupling_size_MHz": 5.35, "highest_NQR_line_MHz": 4.03}, "N3": {"Vzz_1e21_V_per_m2": -7.88, "asymmetry": 0.06, "Vzz_axis": "at 89° to its shortest bond (to C)", "isotope": "14N", "quadrupole_coupling_size_MHz": 3.89, "highest_NQR_line_MHz": 2.98}, "S1": {"Vzz_1e21_V_per_m2": 20.7, "asymmetry": 0.6, "isotope": "33S", "quadrupole_coupling_size_MHz": 34.7, "highest_NQR_line_MHz": 18.4}, "S2": {"Vzz_1e21_V_per_m2": 20.2, "asymmetry": 0.77, "isotope": "33S", "quadrupole_coupling_size_MHz": 33.9, "highest_NQR_line_MHz": 18.6}}}, "ground_state": {"method": "r²SCAN+rVV10", "program": "dft", "energy_above_hull_meV_per_atom": 150, "magnetic_order": "none"}, "notes_on_the_results": {"notes": ["By Löwdin's projections, N1's p orbital along the axis of Vzz holds 1.36 electrons, and the two across it 1.22 each on average; N2's p orbital along the axis of Vzz holds 1.67 electrons, and the two across it 1.12 each on average; N3's p orbital along the axis of Vzz holds 1.54 electrons, and the two across it 1.17 each on average. These counts move charge from anions to cations, so they compare only between sites with like neighbours, and to about 0.03 electron. In our tests such counts followed large changes of a gradient, but not always those of about 10%.", "Where the asymmetry is near 1, Vzz's sign and axis say little."]}, "run_times": {"this_property": ["r²SCAN+rVV10 single point with electric field gradients (80 atoms, 60 k-points): 36 s on 16 vCPUs (Intel Xeon).", "r²SCAN+rVV10 single point (80 atoms, 60 k-points): 62 s on 16 vCPUs (Intel Xeon).", "Together these used 26 vCPU-minutes."]}}